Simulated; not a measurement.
{"property": "XPS core-level shifts at a defect", "host": "rutile GeO₂", "formula": "GeO2", "space_group": "P4_2/mnm", "defect": "Ga on a site of Ge next to a vacancy of O", "symbol": "Ga_Ge–v_O(+1)", "charge": 1, "series": ["Core-level shifts of Ga in rutile GeO₂", "Core-level shifts of the host's atoms around a guest on a site of Ge next to a vacancy of O in rutile GeO₂"], "method": "Every value is calculated by DFT, and not measured, in the plane-wave PAW program VASP 6.6.1. The cell has 144 sites, on a lattice from r²SCAN in our DFT code, with one mean-value k-point, a cutoff of 410 eV, a finer grid for the density than usual and the PAW files Ga_d_GW, Ge_d_GW and O. The start is the lowest state of this charge in an earlier search of many sites, shapes and spins, in r²SCAN and HSE06. Its relaxation is in the meta-GGA r²SCAN, as a closed shell. That state's bonds, charges and core levels are used to choose at most three atoms, within 5.5 Å of the defect. On that structure, r²SCAN, the screened hybrid HSE06 and the GGA PBEsol give each one's binding energy as the difference of two total energies (ΔSCF), without and with a whole core hole. Its electron leaves the cell, the valence electrons relax, and the atoms and the other core electrons are held. The hole has no spin, and there is no spin–orbit coupling. Such an energy holds a constant of the PAW file, so only its shift is given, from a reference in the same supercell. Our own code aligns each cell with the perfect one by its far atoms' core levels, and takes out the potential of a charged defect's images, as Kumagai and Oba's point charges (Phys. Rev. B 89, 195205) in the crystal's calculated static permittivity. Bader charges are from critic2, with the smooth valence density summed in the whole density's basins, so they can differ from all-electron ones. The warm-ups start from neutral atoms' density, which in a charged cell draws a harmless warning from VASP's mixer (BRMIX).", "definitions": "A positive shift is to a higher binding energy. It's that between two peaks of one sample, with one Fermi level, in the limit of few defects. A defect that moves the Fermi level also moves all the peaks together, which isn't counted. A charged defect's own potential is counted, with no screening by free carriers or by a nearby defect of the other sign. The initial-state part is from the Kohn–Sham core level in the ground state, and the screening part is the rest, which is negative where the electrons screen the hole better than at the reference. The final state is the one that an SCF with a closed shell reached, and there are no satellites, widths or intensities. Few atoms lie beside a dilute defect, so a shift doesn't show that its peak could be seen. A small v is a vacancy.", "lab_check": "This method missed its lab check, whose mark was a mean miss of 25%. On 36 shifts of a host's atom with one or two known bonds changed, r²SCAN's mean miss was 0.63 eV, or 56% of the measured shifts' mean size (59% in HSE06 and 52% in PBEsol). Of the 34 that were measured at 0.3 eV or more, it gave 33 the right sign and 1 almost no shift, but it gave the smaller shift of Si–H in silicon the wrong sign. All are lines of O, C, Si, Ge or As, so no metal's line was checked, and none was measured at a lone defect in a bulk crystal. They are of the same bond at a surface, at an interface or in a film, where its strain, screening and charge differ. Our shift was too large in 13 of the 14 where our defect was charged (mostly O–H), and too small in 15 of the 22 where it was neutral. On 6 shifts between two forms of a guest, mostly in heavily doped or implanted samples, r²SCAN's mean miss was 2.55 eV (89%), with every sign right. Most of that miss is from two shifts in SiO₂ between forms of opposite charge, which it made about 2.5 times too large.", "known_error": "In our tests in r²SCAN, a cell about twice as large moved 35 shifts at 16 charged defects by a mean 0.02 eV (1.5% of their mean size) and at most 0.08, and 12 shifts at 6 neutral ones by a mean 0.04 eV (6%) and at most 0.15, at a deep defect in silicon. A cutoff of 600 eV with harder PAW files for the light elements moved 20 shifts by a mean 0.01 eV (0.7%). Like atoms' core levels in the perfect cells differ by up to 0.04 eV, and mostly by under 0.01, so a shift of under 0.1 eV means little. Searching 61 defects again, with three times the random moves, found a lower state at 7 of their 183 stable charges (4%).", "lines": [{"line": "Ga 2p", "atom": "Ga1", "which": "the defect's own Ga", "neighbours_in_r²SCAN": "5 O at 1.83 to 1.93 Å", "Bader_charge_in_r²SCAN_e": 1.99, "against": "the line of Ga_Ge(-1) in the same crystal", "shift_eV": {"r²SCAN": 1.21, "HSE06": 1.25, "PBEsol": 1.18}, "agreement_between_methods": "The three methods agree on the sign. They span 0.07 eV, or 6% of their mean size.", "parts_in_r²SCAN_eV": {"initial_state": 1.31, "screening": -0.1}, "alignment_and_images_included_in_r²SCAN_eV": 0.49, "reference_sites_in_r²SCAN": [{"neighbours": "6 O at 1.94 to 1.96 Å", "Bader_charge_e": 2.04}]}, {"line": "O 1s", "atom": "O3", "which": "the O whose bonds the defect changes most, or one of several such, which is on or near a site of its own, 1.9 Å from the nearest part of the defect", "neighbours_in_r²SCAN": "2 Ge at 1.79 to 1.99 Å and 1 Ga at 1.88 Å", "Bader_charge_in_r²SCAN_e": -1.27, "against": "the line of O in the perfect crystal", "shift_eV": {"r²SCAN": 0.52, "HSE06": 0.55, "PBEsol": 0.52}, "agreement_between_methods": "The three methods agree on the sign. They span 0.03 eV, or 6% of their mean size.", "parts_in_r²SCAN_eV": {"initial_state": 0.58, "screening": -0.06}, "alignment_and_images_included_in_r²SCAN_eV": 0.23, "reference_sites_in_r²SCAN": [{"neighbours": "3 Ge at 1.88 to 1.91 Å", "Bader_charge_e": -1.29}]}, {"line": "Ge 2p", "atom": "Ge7", "which": "the Ge whose bonds the defect changes most, or one of several such, which is on or near a site of its own, 2.1 Å from the nearest part of the defect", "neighbours_in_r²SCAN": "5 O at 1.77 to 1.88 Å", "Bader_charge_in_r²SCAN_e": 2.5, "against": "the line of Ge in the perfect crystal", "shift_eV": {"r²SCAN": 0.65, "HSE06": 0.7, "PBEsol": 0.64}, "agreement_between_methods": "The three methods agree on the sign. They span 0.06 eV, or 9% of their mean size.", "parts_in_r²SCAN_eV": {"initial_state": 0.73, "screening": -0.08}, "alignment_and_images_included_in_r²SCAN_eV": 0.22, "reference_sites_in_r²SCAN": [{"neighbours": "6 O at 1.88 to 1.91 Å", "Bader_charge_e": 2.58}]}], "structure_in_r²SCAN": {"shape": "One Ga lies on a 6-fold site of Ge, with 5 O at 1.83 to 1.93 Å. A 3-fold site of O is empty, 2.07 Å from the Ga.", "largest_force_eV_per_Å": 0.03, "triplet_above_the_closed_shell_at_this_structure_and_k_point_eV": 3.0, "nearest_and_most_shifted_atoms": {"columns": "atom, x, y and z (Å from the defect's middle), Bader charge (e), and initial-state shift (eV; Ga 2p, Ge 2p and O 1s) from its own site in the perfect crystal, or for one of the defect's own atoms from its reference", "rows": ["Ga1 -0.482 -0.482 -0.780 +1.99 +1.31", "O2 -1.278 -1.279 -2.228 -1.30 -0.12", "O3 -1.165 -1.166 0.834 -1.27 +0.58", "O4 0.480 0.480 -2.139 -1.29 -0.14", "O5 -1.703 1.005 -0.639 -1.28 +0.06", "O6 1.005 -1.703 -0.639 -1.28 +0.06", "Ge7 -0.509 -0.509 2.370 +2.50 +0.73", "Ge8 2.009 2.008 0.772 +2.50 +0.68", "O9 0.940 2.617 2.160 -1.27 +0.67", "O10 2.617 0.939 2.160 -1.27 +0.67", "O11 0.943 2.623 -0.607 -1.27 +0.64", "O12 2.624 0.942 -0.607 -1.27 +0.64", "O13 0.967 -1.658 2.203 -1.28 +0.53", "O14 -1.658 0.966 2.203 -1.28 +0.53", "Ge15 -0.370 -0.370 -3.562 +2.60 +0.01", "O16 0.450 0.449 3.657 -1.27 +0.49", "O17 -1.279 -1.279 3.765 -1.30 +0.63", "O18 3.255 3.254 0.776 -1.31 +0.81"]}, "references": {"Ga_Ge(-1)": "One Ga lies on a 6-fold site of Ge, with 6 O at 1.94 to 1.96 Å."}, "primitive_cell_Å": ["0.0000 0.0000 2.8701", "4.4116 0.0000 0.0000", "0.0000 4.4116 0.0000"], "supercell_matrix": [[3, 0, 2], [-3, 2, 0], [-3, 0, 2]], "nearest_image_Å": 12.3}, "run_times": ["r²SCAN relaxation in VASP, with core levels and a triplet's single point, 2 runs (143 to 144 atoms): 596 to 1,604 s each on 16 vCPUs (AMD EPYC).", "r²SCAN relaxation of the perfect cell in VASP, with core levels (144 atoms): 446 s on 16 vCPUs (AMD EPYC).", "r²SCAN single point in VASP, and its Bader charges in critic2, 3 runs (143 to 144 atoms): 471 to 514 s each on 16 vCPUs (AMD EPYC).", "r²SCAN single points without a core hole and with each, in VASP, from a semilocal warm-up, 4 runs (143 to 144 atoms): 334 to 824 s each on 16 vCPUs (AMD EPYC, Intel Xeon).", "HSE06 single point without a core hole, in VASP, from a semilocal warm-up, 3 runs (143 to 144 atoms): 814 to 1,338 s each on 16 vCPUs (AMD EPYC, Intel Xeon).", "HSE06 single point with a core hole, in VASP, from a semilocal warm-up, 6 runs (143 to 144 atoms): 765 to 1,914 s each on 16 vCPUs (AMD EPYC, Intel Xeon).", "PBEsol single points without a core hole and with each, in VASP, from a semilocal warm-up, 4 runs (143 to 144 atoms): 226 to 548 s each on 16 vCPUs (AMD EPYC).", "PBEsol single point without a core hole, in VASP, from a semilocal warm-up (144 atoms): 263 s on 16 vCPUs (AMD EPYC)."]}